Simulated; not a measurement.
{"formula": "TaCo6Ga5", "space_group": "Cmmm", "property": "orbital make-up of the electronic states", "method": {"name": "r²SCAN, with Löwdin's projections of the states", "program": "our DFT code", "known_error": "In our tests on 61 crystals, our DFT code and VASP agreed within 0.05 eV on a centre and 1 point on a share nine times in ten, but another choice of orbitals often changes a share by 10 to 60% of itself, and typically moves a centre by 0.1 eV, or by 0.3 for an early metal's d and 0.7 for a metal's p."}, "notes": ["Our DFT code projects the states on free atoms' orbitals, made orthogonal by Löwdin's method, and our own script averages over energy, so counts and shares are approximate.", "A shell's centre is the mean energy of the middle 80% of its filled states, over all its element's atoms, and its marks are the means around their 10% and 90% points. Its count includes its share of the bonds, so a formally empty shell has one too.", "Energies are from the Fermi level, and states are counted down to −12 eV, or −17 for Ta 5d, Ga 4s and Ga 4p. A shell may have gaps between its marks, so its centre is a mean and needn't be a level. Weight in a distant band can pull a mark far out, and the centre too.", "Densities of states are of both spins, and are converged to about 5%, except beside narrow peaks and in dips. Those at the Fermi level are averaged over about 0.1 eV, so beside a steep edge they take in its tail.", "The rest of the states lies in shells that aren't named, such as most elements' outer s, or in no orbital, as between the atoms. Most metals' empty p shells aren't projected on, so their neighbours' counts and shares take in part of that weight.", "These states are calculated without spin–orbit coupling, which would split Ta 5d.", "The remaining notes are on the crystal's structure and ground state.", "r²SCAN puts the magnetic metals Cr, Fe and Co too low in energy beside many of their compounds, so one that has been made can seem unstable, most of all where that element is among its competing phases.", "r²SCAN can give a metal moments that are too large, or that the real one lacks, and can choose the wrong order."], "values": {"filled_shells": {"Ta 5d": {"electrons_per_atom": 4.1, "centre_eV": -3.56, "lower_mark_eV": -6.5, "upper_mark_eV": -1.6}, "Co 3d": {"electrons_per_atom": 7.9, "centre_eV": -2.26, "lower_mark_eV": -4.2, "upper_mark_eV": -1.0}, "Ga 4s": {"electrons_per_atom": 1.1, "centre_eV": -7.92, "lower_mark_eV": -10.8, "upper_mark_eV": -4.2}, "Ga 4p": {"electrons_per_atom": 2.4, "centre_eV": -4.58, "lower_mark_eV": -8.9, "upper_mark_eV": -1.6}}, "states_at_the_fermi_level_per_eV_per_atom": 0.31, "mean_states_per_eV_per_atom_in_ranges_from_the_fermi_level": {"−1.5 to 0 eV": 0.82, "−0.3 to 0 eV": 0.31, "0 to 0.3 eV": 0.4, "0 to 1.5 eV": 0.55}, "shares_at_the_fermi_level_percent": {"Co 3d": 63, "Ga 4p": 17, "Ta 5d": 9, "Ga 4s": 3, "the rest": 8}, "states_at_the_fermi_level_per_eV_per_atom_of_its_element": {"Ta 5d": 0.35, "Co 3d": 0.39, "Ga 4s": 0.021, "Ga 4p": 0.13}}, "structure": {"cell": {"a": 4.142, "b": 12.447, "c": 5.666}, "sites": [["Ta", "2a", 0, 0, 0], ["Co", "4l", 0, 0.5, 0.2568], ["Co", "8n", 0, 0.1681, 0.252], ["Ga", "2d", 0, 0, 0.5], ["Ga", "4i", 0, 0.3344, 0], ["Ga", "4j", 0, 0.3334, 0.5]], "relaxed_in": "r²SCAN", "starting_structure": "a calculated one from the Alexandria database"}, "ground_state": {"method": "r²SCAN", "program": "our DFT code", "energy_above_hull_meV_per_atom": 22, "magnetic_order": "antiferromagnetic"}, "notes_on_the_results": {"notes": ["Within 1.5 eV of the Fermi level the density of states, per eV and atom and averaged over about 0.1 eV, is highest (1.81) at −1.45 eV. It stays above half of that from −2.38 to −0.88 eV, which reaches beyond those 1.5 eV. Within 1.5 eV of the Fermi level it is lowest (0.29) at −0.35 eV."]}, "run_times": {"this_property": ["Our DFT code, r²SCAN single point with density of states (12 atoms, 567 k-points, 3,468-point k-mesh for the density of states, spin-polarised): 3.4 min on 16 vCPUs (AMD EPYC)."]}}